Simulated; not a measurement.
{"subject": "Diffusion of Si along the coincidence interface of Mo(110) with N-terminated wurtzite AlN(000-1)", "series": ["Solutes and the host's own atoms diffusing along the coincidence interface of Mo(110) with N-terminated wurtzite AlN(000-1), in which the moving element changes", "Diffusion of Si along interfaces of Mo (bcc), in which the liner or cap changes"], "method": "Plane-wave PAW r²SCAN, at a cutoff of 510 eV, with no spin–orbit coupling, zero-point energy, tunnelling or entropy. The periodic cell has 152 sites and one defect, 8.2 Å from its images. Its size is fixed, as are the atoms at its second interface, 13.3 Å away through the Mo and 10.5 Å on the other side. The perfect crystal's cell has 128 sites, and meshes that are about as dense. A learned potential proposed the defect's forms and the hops between them, some of several atoms at once, from 4.5 Å into the Mo, where heights are negative, to 1.0 Å beyond the interface. The guest wasn't tried on the sites of the AlN or inside that, where it may lie lower. An optimiser of ours then relaxed on r²SCAN's forces the forms that might be lowest, and the forms and saddles of the lowest routes, aiming at 0.03 eV/Å, on 5 k-points and with a Gaussian smearing of 0.25 eV. Those runs had no spin. It passed by those of the host's hops that the potential, corrected by the case's DFT results, put about 0.3 eV or more under their route's top. For some lesser hop it found only a path that stays under the route's top, and no saddle. Hops in which atoms pass from site to site in a ring round the cell were left out. Each relaxed hop was traced from end to end, in steps that move no atom by more than about 1 Å, so a short one may have no points but its ends and its top. No frequencies were calculated. Each energy is a single point on 30 k-points, with a search for lower electronic states, extrapolated from a smearing of 0.15 eV. There the program solves a few k-points and interpolates to the rest, and the search's trials take a coarser mesh. The other methods are such single points on r²SCAN's deciding structures, on 30 k-points, scaled to their own volume of Mo: PBEsol (480 eV, lengths × 0.9932) and RPBE (480 eV, lengths × 1.008). Lengths, charges and moments are r²SCAN's. A route is a chain of hops that carries Si on without end, at least partly along the named direction, and its migration barrier is its highest point over that defect's lowest form. A guest and its vacancy or extra atom travel together, within about half the cell's width, so routes on which they part are left out. Each activation energy counts from the lowest state in its own cell, so where the interface binds the mover it can have a higher one than the crystal and still carry more. An activation energy adds the cost of forming that defect from the lowest state of Si in the same cell, with the host's atoms taken from or given to the perfect crystal.", "known_errors": "In random cases without a gap, a second search, twice as hard and on another potential, changed the easiest direction's value by 0.03 eV on average (2% of the mean value), and by over 0.1 eV in 4 of 32, and the other direction's by 0.02 eV on average (1% of the mean value), and by over 0.1 eV in 3 of 32. In tests, mostly of metals' grain boundaries, a new search in a cell of about twice the area changed the easiest direction's value by 0.15 eV on average (8% of the mean value), and by over 0.1 eV in 7 of 12, and the other direction's by 0.13 eV on average (6% of the mean value), and by over 0.1 eV in 3 of 11. One ordered boundary or interface at 0 K isn't a real one, which is more disordered and has many routes.", "lab_check": "This sort missed its lab check, of activation energies along wires' interfaces. Differences between liners or caps were off by 0.39 eV, or 128% of their measured size. Real liners and caps are often amorphous, and ours are crystals.", "clean_interface": {"method": "r²SCAN", "surface_cells_of_wire_and_partner": [6, 5], "angle_between_their_shortest_lattice_vectors_deg": 19.5, "wire_strain_percent": 0, "partner_principal_strains_percent": [1.4, -0.6], "wire_thickness_A": 13.3, "partner_thickness_A": 10.4, "wire_atoms_in_a_full_layer": 12, "wire_atoms_added_at_the_interface": 0, "wires_outer_layers": [{"atoms": 12, "spacing_from_the_partners_first_layer_A": 2.01}], "pairs_across_the_interface": {"Mo-Al": {"shortest_A": 2.73, "within_3.3_A": {"pairs_per_nm2": 21.4, "mean_A": 2.97}}, "Mo-N": {"shortest_A": 2.14, "within_2.7_A": {"pairs_per_nm2": 21.4, "mean_A": 2.39}}}, "work_of_separation_J_m2": 4.03, "work_of_parting_one_layer_within_the_wire_J_m2": 5.54, "found_by": "learned potentials' searches over translations and the number of the wire's atoms, with the lowest forms relaxed in r²SCAN. The orientation and termination were chosen, and the interface was kept sharp."}, "doubts": ["Some of these results are doubtful; see the notes after them."], "in_the_perfect_crystal": [{"defect": "Si on a site", "searched": {"PET-MAD": {"starts": 5, "forms": 1}, "r²SCAN": {"forms": 1}}, "forms": [{"form": "A", "Si": {"neighbours_A": {"Mo": [2.73, 2.74, 2.74, 2.74, 2.74, 2.74, 2.74, 2.74, 3.11, 3.11, 3.11, 3.11, 3.11, 3.11]}, "next_atom_beyond_those_A": 4.46, "Voronoi_volume_A3": 15.6, "from_the_nearest_Mo_site_A": 0.0, "Bader_charge_e": -0.56}, "over_the_lowest_form_eV": {"r²SCAN": 0.0}}], "lowest_form_over_the_lowest_state_of_Si_here_eV": {"r²SCAN": 0.0, "PBEsol": 0.0, "RPBE": 0.0}}, {"defect": "Si in place of Mo, with one Mo vacancy", "searched": {"PET-MAD": {"starts": 25, "forms": 6, "paths": 15}, "r²SCAN": {"forms": 2, "paths": 2}}, "forms": [{"form": "A", "Si": {"neighbours_A": {"Mo": [2.7, 2.7, 2.7, 2.76, 2.76, 2.76, 2.83, 3.02, 3.02, 3.02, 3.18, 3.18, 3.18]}, "next_atom_beyond_those_A": 4.35, "Voronoi_volume_A3": 17.2, "from_the_nearest_Mo_site_A": 0.11, "Bader_charge_e": -0.55}, "emptiest_Mo_site_before_it_was_emptied": {"neighbours_A": {"Mo": [2.73, 2.73, 2.73, 2.73, 2.73, 2.73, 2.73, 2.73, 3.15, 3.15, 3.15, 3.15, 3.15, 3.15]}, "next_atom_beyond_those_A": 4.46, "Voronoi_volume_A3": 15.6}, "nearest_atom_to_that_site_now_A": 2.62, "Si_to_that_A": 2.62, "over_the_lowest_form_eV": {"r²SCAN": 0.0}}, {"form": "B", "Si": {"neighbours_A": {"Mo": [2.72, 2.72, 2.72, 2.72, 2.74, 2.74, 2.74, 2.74, 3.1, 3.1, 3.1, 3.1, 3.13]}, "next_atom_beyond_those_A": 4.42, "Voronoi_volume_A3": 15.8, "from_the_nearest_Mo_site_A": 0.01, "Bader_charge_e": -0.62}, "emptiest_Mo_site_before_it_was_emptied": {"neighbours_A": {"Mo": [2.73, 2.73, 2.73, 2.73, 2.73, 2.73, 2.73, 2.73, 3.15, 3.15, 3.15, 3.15, 3.15, 3.15]}, "next_atom_beyond_those_A": 4.46, "Voronoi_volume_A3": 15.6}, "nearest_atom_to_that_site_now_A": 2.71, "Si_to_that_A": 3.14, "over_the_lowest_form_eV": {"r²SCAN": 0.19}}], "lowest_form_over_the_lowest_state_of_Si_here_eV": {"r²SCAN": 2.87, "PBEsol": 2.83, "RPBE": 2.6}, "main_hops": [{"hop": 1, "between_forms": ["A", "A"], "atoms_that_move_A": [["Si", 2.51]], "Si_at_the_top": {"neighbours_A": {"Mo": [2.61, 2.61, 2.61, 2.61, 2.61, 2.61]}, "next_atom_beyond_those_A": 3.41, "Voronoi_volume_A3": 18.9, "Bader_charge_e": -0.37}, "top_over_its_two_ends_eV": {"r²SCAN": [0.58, 0.58]}, "top_over_the_lowest_form_eV": {"r²SCAN": 0.58}}, {"hop": 2, "between_forms": ["A", "B"], "atoms_that_move_A": [["Mo", 2.66]], "Mo_at_the_top": {"neighbours_A": {"Mo": [2.62, 2.62, 2.69, 2.72, 2.72], "Si": [2.66]}, "next_atom_beyond_those_A": 3.2, "Voronoi_volume_A3": 19.2, "Bader_charge_e": 0.17}, "top_over_its_two_ends_eV": {"r²SCAN": [1.37, 1.17]}, "top_over_the_lowest_form_eV": {"r²SCAN": 1.37}}], "lowest_route_in_any_direction": {"hops_in_a_repeat": 5, "repeat_A": 2.74, "highest_hop": 2, "migration_barrier_eV": {"r²SCAN": 1.37, "PBEsol": 1.24, "RPBE": 1.19}}}, {"defect": "Si as an interstitial, or on a site beside an interstitial Mo atom", "not_calculated": "The learned potential put this defect's forms, and any routes that it found, over 1 eV above another's."}], "at_the_interface": [{"defect": "Si on a site", "searched": {"PET-MAD": {"starts": 28, "forms": 12}, "r²SCAN": {"forms": 4}}, "forms": [{"form": "A", "Si": {"height_A": -1.37, "neighbours_A": {"Mo": [2.46, 2.54, 2.55, 2.64, 2.65, 2.75, 2.86, 2.88, 3.07], "N": [2.9, 2.98], "Al": [2.94]}, "next_atom_beyond_those_A": 3.42, "Voronoi_volume_A3": 14.7, "from_the_nearest_Mo_site_A": 0.39, "Bader_charge_e": -0.44}, "over_the_lowest_form_eV": {"r²SCAN": 0.0}}], "lowest_form_over_the_lowest_state_of_Si_here_eV": {"r²SCAN": 0.0, "PBEsol": 0.0, "RPBE": 0.0}}, {"defect": "Si in place of Mo, with one Mo vacancy", "searched": {"PET-MAD": {"starts": 292, "forms": 288, "paths": 816}, "r²SCAN": {"forms": 48, "paths": 41, "further_tops_looked_at": 12}}, "forms": [{"form": "A", "Si": {"height_A": -0.96, "neighbours_A": {"N": [1.9]}, "next_atom_beyond_those_A": 2.62, "Voronoi_volume_A3": 15.9, "from_the_nearest_Mo_site_A": 0.08, "Bader_charge_e": 0.21}, "emptiest_Mo_site_before_it_was_emptied": {"height_A": -0.99, "neighbours_A": {"N": [2.46, 2.48], "Mo": [2.62, 2.66, 2.7, 2.74, 2.76, 2.78], "Al": [2.73]}, "next_atom_beyond_those_A": 3.07, "Voronoi_volume_A3": 14.8}, "nearest_atom_to_that_site_now_A": 2.48, "Si_to_that_A": 2.8, "over_the_lowest_form_eV": {"r²SCAN": 0.0}}, {"form": "B", "Si": {"height_A": -1.39, "neighbours_A": {"Mo": [2.46, 2.51, 2.55, 2.58, 2.67, 2.78, 2.83, 2.87], "N": [2.93, 2.97], "Al": [2.99]}, "next_atom_beyond_those_A": 3.36, "Voronoi_volume_A3": 15.0, "from_the_nearest_Mo_site_A": 0.41, "Bader_charge_e": -0.44}, "emptiest_Mo_site_before_it_was_emptied": {"height_A": -1.02, "neighbours_A": {"N": [2.37, 2.62], "Mo": [2.62, 2.65, 2.72, 2.75, 2.77, 2.84, 3.09, 3.11, 3.12], "Al": [2.8]}, "next_atom_beyond_those_A": 3.13, "Voronoi_volume_A3": 14.8}, "nearest_atom_to_that_site_now_A": 2.39, "Si_to_that_A": 3.23, "over_the_lowest_form_eV": {"r²SCAN": 0.05}}, {"form": "C", "Si": {"height_A": -1.36, "neighbours_A": {"Mo": [2.5, 2.51, 2.64, 2.66, 2.68, 2.71, 2.87, 2.88, 3.03, 3.18], "N": [2.88, 2.95], "Al": [3.0]}, "next_atom_beyond_those_A": 3.56, "Voronoi_volume_A3": 14.7, "from_the_nearest_Mo_site_A": 0.39, "Bader_charge_e": -0.39}, "emptiest_Mo_site_before_it_was_emptied": {"height_A": -0.99, "neighbours_A": {"N": [2.46, 2.48], "Mo": [2.62, 2.66, 2.7, 2.74, 2.76, 2.78], "Al": [2.73]}, "next_atom_beyond_those_A": 3.07, "Voronoi_volume_A3": 14.8}, "nearest_atom_to_that_site_now_A": 2.47, "Si_to_that_A": 4.62, "over_the_lowest_form_eV": {"r²SCAN": 0.32}}, {"form": "D", "Si": {"height_A": -1.01, "neighbours_A": {"N": [1.88]}, "next_atom_beyond_those_A": 2.49, "Voronoi_volume_A3": 17.5, "from_the_nearest_Mo_site_A": 0.89, "Bader_charge_e": 0.35}, "emptiest_Mo_site_before_it_was_emptied": {"height_A": -1.03, "neighbours_A": {"N": [2.45, 2.48], "Mo": [2.61, 2.62, 2.67, 2.74, 2.84, 2.84, 3.04], "Al": [2.76]}, "next_atom_beyond_those_A": 3.1, "Voronoi_volume_A3": 14.7}, "nearest_atom_to_that_site_now_A": 1.75, "Si_to_that_A": 1.75, "over_the_lowest_form_eV": {"r²SCAN": 0.36}}, {"form": "E", "Si": {"height_A": -1.39, "neighbours_A": {"Mo": [2.46, 2.49, 2.51, 2.62, 2.76, 2.78, 2.89], "N": [2.84, 2.96], "Al": [3.04]}, "next_atom_beyond_those_A": 3.12, "Voronoi_volume_A3": 15.8, "from_the_nearest_Mo_site_A": 0.46, "Bader_charge_e": -0.35}, "emptiest_Mo_site_before_it_was_emptied": {"height_A": -0.99, "neighbours_A": {"N": [2.14]}, "next_atom_beyond_those_A": 2.67, "Voronoi_volume_A3": 15.0}, "nearest_atom_to_that_site_now_A": 2.03, "Si_to_that_A": 2.88, "over_the_lowest_form_eV": {"r²SCAN": 1.29}}], "main_hops": [{"hop": 1, "between_forms": ["D", "C"], "atoms_that_move_A": [["Mo", 2.75], ["Si", 1.12]], "Si_at_the_top": {"height_A": -0.67, "neighbours_A": {"N": [1.81]}, "next_atom_beyond_those_A": 2.46, "Voronoi_volume_A3": 15.6, "Bader_charge_e": 0.42}, "top_over_its_two_ends_eV": {"r²SCAN": [1.44, 1.48]}, "top_over_the_lowest_form_eV": {"r²SCAN": 1.8}}, {"hop": 2, "between_forms": ["one that isn't listed", "one that isn't listed"], "atoms_that_move_A": [["Mo", 2.75]], "Mo_at_the_top": {"height_A": -1.1, "neighbours_A": {"N": [2.16], "Mo": [2.46, 2.54, 2.65, 2.83]}, "next_atom_beyond_those_A": 3.02, "Voronoi_volume_A3": 17.6, "Bader_charge_e": 0.36}, "top": "A saddle that converged only to 0.06 eV/Å.", "top_over_the_lowest_form_eV": {"r²SCAN": 1.82}}, {"hop": 3, "between_forms": ["one that isn't listed", "one that isn't listed"], "atoms_that_move_A": [["Mo", 2.78]], "Mo_at_the_top": {"height_A": -1.18, "neighbours_A": {"N": [2.24], "Mo": [2.44, 2.54, 2.63, 2.87]}, "next_atom_beyond_those_A": 2.98, "Voronoi_volume_A3": 18.2, "Bader_charge_e": 0.33}, "top_over_the_lowest_form_eV": {"r²SCAN": 1.83}}, {"hop": 4, "between_forms": ["one that isn't listed", "one that isn't listed"], "atoms_that_move_A": [["Mo", 2.87]], "Mo_at_the_top": {"height_A": -0.82, "neighbours_A": {"N": [2.22, 2.71, 2.75], "Mo": [2.46, 2.56, 2.86]}, "next_atom_beyond_those_A": 2.94, "Voronoi_volume_A3": 17.4, "Bader_charge_e": 0.57}, "top_over_the_lowest_form_eV": {"r²SCAN": 1.83}}, {"hop": 5, "between_forms": ["E", "C"], "atoms_that_move_A": [["Mo", 2.59]], "Mo_at_the_top": {"height_A": -0.98, "neighbours_A": {"N": [2.12], "Mo": [2.45, 2.6, 2.68], "Al": [2.84]}, "next_atom_beyond_those_A": 2.97, "Voronoi_volume_A3": 17.7, "Bader_charge_e": 0.41}, "top_over_its_two_ends_eV": {"r²SCAN": [0.54, 1.51]}, "top_over_the_lowest_form_eV": {"r²SCAN": 1.84}}], "lowest_route_along_[-111]": {"hops_in_a_repeat": 26, "repeat_A": {"[-111]": 2.73, "[1-12]": 7.72}, "highest_hop": 5, "migration_barrier_eV": {"r²SCAN": 1.84, "PBEsol": 1.91, "RPBE": 1.71}}, "lowest_route_along_[1-12]": {"hops_in_a_repeat": 26, "repeat_A": {"[-111]": 2.73, "[1-12]": 7.72}, "highest_hop": 5, "migration_barrier_eV": {"r²SCAN": 1.84, "PBEsol": 1.91, "RPBE": 1.71}}}, {"defect": "Si as an interstitial, or on a site beside an interstitial Mo atom", "not_calculated": "The learned potential put this defect's forms, and any routes that it found, over 1 eV above another's."}], "result": {"in the perfect crystal": {"carried_in_r²SCAN_by": "Si in place of Mo, with one Mo vacancy", "activation_energy_eV": {"r²SCAN": 4.24, "PBEsol": 4.08, "RPBE": 3.79}}, "along [-111]": {"carried_in_r²SCAN_by": "Si in place of Mo, with one Mo vacancy", "activation_energy_eV": {"r²SCAN": 2.56, "PBEsol": 2.7, "RPBE": 2.33}}, "along [1-12]": {"carried_in_r²SCAN_by": "Si in place of Mo, with one Mo vacancy", "activation_energy_eV": {"r²SCAN": 2.56, "PBEsol": 2.7, "RPBE": 2.33}}, "segregation_energy_eV_negative_if_bound": {"r²SCAN": -0.48, "PBEsol": -0.38, "RPBE": -0.52}, "easiest_top_over_the_lowest_state_in_the_perfect_crystal_eV": {"r²SCAN": 2.08, "PBEsol": 2.32, "RPBE": 1.81}, "easiest_direction_less_the_perfect_crystal_eV": {"r²SCAN": -1.68, "PBEsol": -1.38, "RPBE": -1.46}, "agreement": "The methods agree on the sign. In r²SCAN, PBEsol and RPBE the activation energy is lower along the interface. They span 0.30 eV, or 18% of the largest.", "with_the_segregation_energy_counted": {"about": "That difference plus the segregation energy is the change in the activation energy of the flux of Si, while it's dilute and in equilibrium with the perfect crystal. A strongly bound one soon fills its sites, and then gains less.", "easiest_direction_less_the_perfect_crystal_eV": {"r²SCAN": -2.16, "PBEsol": -1.75, "RPBE": -1.98}, "agreement": "The methods agree on the sign. In r²SCAN, PBEsol and RPBE that flux has a lower activation energy along the interface. They span 0.41 eV, or 19% of the largest."}, "log10_rates": {"about": "The common logarithm of (kT/h) exp(−E/kT), per second, with that activation energy as E. The prefactor is assumed, and entropies and correlation are left out, so it may be off by a few powers of ten.", "at_100_C": {"easiest direction": {"r²SCAN": -21.7, "PBEsol": -23.6, "RPBE": -18.6, "spread": 5.0}, "perfect crystal": {"r²SCAN": -44.4, "PBEsol": -42.2, "RPBE": -38.3, "spread": 6.1}}, "at_400_C": {"easiest direction": {"r²SCAN": -6.0, "PBEsol": -7.1, "RPBE": -4.3, "spread": 2.8}, "perfect crystal": {"r²SCAN": -18.6, "PBEsol": -17.4, "RPBE": -15.2, "spread": 3.4}}}}, "structures": {"of": "Si in place of Mo, with one Mo vacancy, at the interface, relaxed in r²SCAN", "cell_A": [[-2.7286, 7.7175, 0.0], [-10.9142, 0.0, 0.0], [-1.0442, -0.6612, 23.7837]], "interface_at_z_A": 11.89, "symbols": "N N N N N Al Al Al Al Al N N N N N Al Al Al Al Al Mo Mo Mo Mo Mo Mo Mo Mo Mo Mo Mo Mo N N N N N Al Al Al Al Al N N N N N Al Al Al Al Al N N N N N Al Al Al Al Al N N N N N Al Al Al Al Al N N N N N Al Al Al Al Al N N N N N Al Al Al Al Al Mo Mo Mo Mo Mo Mo Mo Mo Mo Mo Mo Mo Mo Mo Mo Mo Mo Mo Mo Mo Mo Mo Mo Mo Mo Mo Mo Mo Mo Mo Mo Mo Mo Mo Mo Mo Mo Mo Mo Mo Mo Mo Mo Mo Mo Mo Mo Mo Mo Mo Mo Mo Mo Mo Mo Mo Mo Mo Si", "lowest_form_A": [[-8.13, 5.99, 20.38], [-5.42, 1.34, 20.42], [-5.43, 4.42, 20.34], [-2.67, -0.19, 20.37], [-2.71, 2.91, 20.39], [-6.33, -0.21, 21.06], [-6.36, 2.88, 21.02], [-6.3, 5.96, 21.0], [-3.6, 1.35, 21.03], [-3.64, 4.48, 21.0], [-2.67, 5.99, 20.38], [0.04, 1.34, 20.42], [0.03, 4.42, 20.34], [2.79, -0.19, 20.37], [2.75, 2.91, 20.39], [-0.88, -0.21, 21.06], [-0.9, 2.88, 21.02], [-0.84, 5.96, 21.0], [1.86, 1.35, 21.03], [1.82, 4.48, 21.0], [-7.07, 6.2, 23.65], [-5.21, 1.09, 23.52], [-6.07, 3.68, 23.65], [-4.33, 6.13, 23.61], [-2.48, 1.01, 23.63], [-3.35, 3.6, 23.63], [-1.61, 6.2, 23.65], [0.25, 1.09, 23.52], [-0.61, 3.68, 23.65], [1.13, 6.13, 23.61], [2.97, 1.01, 23.63], [2.11, 3.6, 23.63], [-0.96, -0.19, 12.8], [-6.42, 2.95, 12.79], [-6.42, 5.97, 13.01], [-3.62, 1.35, 12.75], [-3.68, 4.4, 12.86], [-8.22, 6.02, 13.49], [-5.48, 1.41, 13.45], [-5.48, 4.44, 13.49], [-2.75, -0.21, 13.49], [-2.68, 2.9, 13.5], [-8.19, 6.0, 15.39], [-5.44, 1.37, 15.34], [-5.45, 4.43, 15.38], [-2.72, -0.17, 15.38], [-2.73, 2.89, 15.39], [-0.92, -0.19, 16.0], [-6.4, 2.9, 15.96], [-6.38, 5.99, 15.96], [-3.65, 1.36, 15.99], [-3.65, 4.43, 15.99], [-6.36, -0.18, 17.87], [-6.38, 2.88, 17.86], [-6.36, 5.99, 17.86], [-3.65, 1.36, 17.89], [-3.64, 4.44, 17.88], [-8.16, 5.99, 18.48], [-5.44, 1.35, 18.5], [-5.45, 4.43, 18.46], [-2.7, -0.19, 18.48], [-2.72, 2.9, 18.49], [4.5, -0.12, 12.84], [-0.87, 2.9, 13.03], [-0.97, 5.95, 13.02], [1.79, 1.27, 12.73], [1.76, 4.52, 12.84], [-2.77, 5.96, 13.49], [0.0, 1.33, 13.5], [0.0, 4.45, 13.53], [2.69, -0.21, 13.51], [2.65, 2.92, 13.31], [-2.75, 5.98, 15.38], [0.02, 1.33, 15.38], [0.02, 4.44, 15.42], [2.74, -0.18, 15.39], [2.72, 2.9, 15.28], [4.54, -0.17, 15.98], [-0.9, 2.89, 15.98], [-0.92, 5.99, 15.98], [1.82, 1.37, 15.98], [1.83, 4.44, 15.97], [-0.9, -0.19, 17.88], [-0.91, 2.88, 17.88], [-0.91, 5.99, 17.87], [1.82, 1.36, 17.88], [1.83, 4.44, 17.87], [-2.71, 5.99, 18.48], [0.02, 1.35, 18.5], [0.02, 4.43, 18.45], [2.75, -0.19, 18.48], [2.74, 2.9, 18.49], [-6.88, 5.57, 2.04], [-5.05, 0.44, 2.03], [-5.95, 3.0, 2.02], [-4.13, 5.58, 2.05], [-2.34, 0.43, 2.0], [-3.23, 2.99, 2.02], [-2.31, 4.29, 4.27], [-3.22, 6.87, 4.25], [-1.39, 1.72, 4.27], [-5.04, 4.29, 4.27], [-5.95, 6.86, 4.26], [-4.13, 1.72, 4.25], [-3.2, 3.02, 6.49], [-4.12, 5.58, 6.5], [-2.3, 0.44, 6.5], [-5.94, 3.01, 6.48], [-6.85, 5.56, 6.51], [-5.03, 0.43, 6.5], [-4.13, 1.74, 8.69], [-5.02, 4.3, 8.76], [-5.9, 6.89, 8.74], [-1.38, 1.73, 8.75], [-2.29, 4.29, 8.69], [-3.18, 6.86, 8.7], [-4.98, 0.47, 10.86], [-6.72, 5.75, 10.91], [-2.26, 0.5, 10.86], [-3.35, 3.01, 10.87], [-4.0, 5.55, 10.89], [-1.42, 5.57, 2.04], [0.4, 0.44, 2.02], [-0.49, 2.99, 2.02], [1.32, 5.58, 2.04], [3.12, 0.44, 2.01], [2.22, 2.99, 2.03], [3.15, 4.29, 4.27], [2.23, 6.87, 4.27], [4.05, 1.72, 4.27], [0.43, 4.29, 4.27], [-0.5, 6.86, 4.27], [1.34, 1.72, 4.27], [2.25, 3.01, 6.53], [1.35, 5.57, 6.52], [3.17, 0.44, 6.5], [-0.47, 3.01, 6.48], [-1.37, 5.58, 6.49], [0.44, 0.44, 6.52], [1.34, 1.73, 8.78], [0.47, 4.29, 8.76], [-0.44, 6.88, 8.74], [4.05, 1.71, 8.77], [3.22, 4.28, 8.81], [2.28, 6.85, 8.7], [0.51, 0.44, 10.91], [-0.62, 3.02, 10.94], [-1.24, 5.61, 10.91], [3.22, 0.4, 10.87], [1.37, 5.54, 10.92], [-6.04, 2.94, 10.93]], "top_of_the_easiest_route_A": [[-8.13, 5.99, 20.38], [-5.42, 1.34, 20.42], [-5.43, 4.42, 20.34], [-2.67, -0.19, 20.37], [-2.71, 2.91, 20.39], [-6.33, -0.21, 21.06], [-6.36, 2.88, 21.02], [-6.3, 5.96, 21.0], [-3.6, 1.35, 21.03], [-3.64, 4.48, 21.0], [-2.67, 5.99, 20.38], [0.04, 1.34, 20.42], [0.03, 4.42, 20.34], [2.79, -0.19, 20.37], [2.75, 2.91, 20.39], [-0.88, -0.21, 21.06], [-0.9, 2.88, 21.02], [-0.84, 5.96, 21.0], [1.86, 1.35, 21.03], [1.82, 4.48, 21.0], [-7.07, 6.2, 23.65], [-5.21, 1.09, 23.52], [-6.07, 3.68, 23.65], [-4.33, 6.13, 23.61], [-2.48, 1.01, 23.63], [-3.35, 3.6, 23.63], [-1.61, 6.2, 23.65], [0.25, 1.09, 23.52], [-0.61, 3.68, 23.65], [1.13, 6.13, 23.61], [2.97, 1.01, 23.63], [2.11, 3.6, 23.63], [-1.0, -0.23, 12.77], [-6.5, 2.87, 12.84], [-6.45, 5.96, 12.98], [-3.6, 1.4, 12.84], [-3.71, 4.38, 12.81], [-8.26, 5.98, 13.51], [-5.5, 1.33, 13.36], [-5.53, 4.38, 13.44], [-2.8, -0.2, 13.5], [-2.72, 2.89, 13.57], [-8.21, 5.97, 15.4], [-5.47, 1.34, 15.32], [-5.48, 4.4, 15.36], [-2.74, -0.2, 15.38], [-2.75, 2.89, 15.44], [-0.95, -0.21, 16.01], [-6.4, 2.86, 15.95], [-6.4, 5.96, 15.96], [-3.68, 1.34, 15.98], [-3.69, 4.42, 16.01], [-6.37, -0.19, 17.87], [-6.39, 2.87, 17.86], [-6.37, 5.97, 17.86], [-3.66, 1.34, 17.89], [-3.66, 4.43, 17.89], [-8.17, 5.98, 18.48], [-5.46, 1.34, 18.5], [-5.47, 4.42, 18.46], [-2.72, -0.2, 18.48], [-2.74, 2.89, 18.49], [4.4, -0.22, 12.93], [-0.91, 2.88, 13.05], [-1.01, 5.91, 13.05], [1.74, 1.22, 12.8], [1.76, 4.43, 12.89], [-2.8, 5.94, 13.51], [-0.06, 1.3, 13.51], [-0.02, 4.42, 13.55], [2.64, -0.27, 13.57], [2.6, 2.83, 13.48], [-2.78, 5.96, 15.4], [-0.02, 1.31, 15.39], [-0.01, 4.42, 15.45], [2.69, -0.21, 15.44], [2.68, 2.86, 15.37], [4.52, -0.19, 15.97], [-0.93, 2.87, 16.0], [-0.95, 5.96, 16.0], [1.78, 1.33, 16.02], [1.8, 4.42, 16.0], [-0.92, -0.2, 17.89], [-0.93, 2.87, 17.9], [-0.93, 5.97, 17.89], [1.8, 1.35, 17.91], [1.82, 4.43, 17.89], [-2.72, 5.98, 18.49], [0.0, 1.33, 18.51], [0.0, 4.42, 18.46], [2.74, -0.2, 18.48], [2.73, 2.89, 18.49], [-6.86, 5.59, 2.03], [-5.04, 0.46, 2.01], [-5.93, 3.01, 2.01], [-4.11, 5.6, 2.04], [-2.32, 0.45, 2.0], [-3.22, 3.01, 2.02], [-2.28, 4.32, 4.26], [-3.19, 6.9, 4.25], [-1.36, 1.75, 4.26], [-5.0, 4.31, 4.26], [-5.91, 6.89, 4.24], [-4.1, 1.75, 4.24], [-3.16, 3.06, 6.49], [-4.08, 5.63, 6.5], [-2.24, 0.48, 6.47], [-5.89, 3.05, 6.46], [-6.8, 5.61, 6.44], [-4.98, 0.47, 6.45], [-4.04, 1.81, 8.63], [-4.99, 4.35, 8.8], [-5.84, 6.94, 8.69], [-1.32, 1.76, 8.75], [-2.25, 4.35, 8.69], [-3.12, 6.92, 8.7], [-6.72, 5.74, 10.89], [-2.32, 0.53, 10.86], [-3.21, 3.13, 10.88], [-3.91, 5.69, 10.93], [-1.4, 5.59, 2.03], [0.42, 0.46, 2.02], [-0.47, 3.01, 2.01], [1.34, 5.6, 2.04], [3.14, 0.45, 2.0], [2.24, 3.01, 2.02], [3.17, 4.32, 4.25], [2.26, 6.9, 4.24], [4.08, 1.75, 4.25], [0.45, 4.31, 4.25], [-0.47, 6.9, 4.26], [1.36, 1.74, 4.25], [2.29, 3.03, 6.5], [1.35, 5.62, 6.46], [3.2, 0.49, 6.5], [-0.43, 3.05, 6.48], [-1.33, 5.62, 6.49], [0.49, 0.48, 6.52], [1.42, 1.8, 8.84], [0.5, 4.33, 8.75], [-0.39, 6.94, 8.74], [4.16, 1.76, 8.81], [3.24, 4.4, 8.57], [2.31, 6.87, 8.61], [0.6, 0.46, 10.94], [-0.68, 3.06, 10.94], [-1.22, 5.66, 10.94], [3.32, 0.38, 10.93], [3.68, 3.35, 10.91], [1.45, 5.51, 10.9], [-4.92, 0.41, 10.48]]}, "notes_on_the_results": {"doubts": ["For Si in place of Mo, with one Mo vacancy, at the interface: in this narrow cell it can travel through its periodic image, by a closed row of displaced atoms or by leaving a part of itself behind, which is no lone defect's route. Such forms, and the hops whose proposed paths do so, were set aside. "]}, "run_times": ["search for forms and paths on the learned potential PET-MAD, 31 runs (127 to 152 atoms): 2 to 3,195 s each on 8 vCPUs (AMD EPYC, AMD EPYC 9755, Intel Xeon).", "search for forms and paths on the learned potential PET-MAD, 3 runs (151 to 153 atoms): 1,238 to 8,566 s each on 16 vCPUs (AMD EPYC, Intel Xeon 6975P-C).", "force constants on the learned potential PET-MAD, from which DFT's optimiser starts, 23 runs (151 to 152 atoms): 44 to 501 s each on 8 vCPUs (AMD EPYC, AMD EPYC 9755, Intel Xeon).", "r²SCAN relaxations of forms, paths and saddles in the DFT code, 32 runs (151 to 152 atoms): 11 to 372 s each on one H100.", "r²SCAN single point, with a search for lower electronic states, in the DFT code, 16 runs (127 to 152 atoms): 34 to 49 s each on one H100.", "PBEsol stresses of the perfect crystal, for its lattice, in the DFT code (1 atoms): 5 s on 16 vCPUs (AMD EPYC).", "PBEsol single point, with a search for lower electronic states, in the DFT code, 8 runs (127 to 152 atoms): 23 to 44 s each on one H100.", "RPBE stresses of the perfect crystal, for its lattice, in the DFT code (1 atoms): 4 s on 16 vCPUs (AMD EPYC).", "RPBE single point, with a search for lower electronic states, in the DFT code, 8 runs (127 to 152 atoms): 19 to 30 s each on one H100.", "r²SCAN single point, with a search for lower electronic states, in the DFT code (152 atoms): 37 s on one H200.", "PBEsol single point, with a search for lower electronic states, in the DFT code (152 atoms): 24 s on one H200.", "RPBE single point, with a search for lower electronic states, in the DFT code (152 atoms): 29 s on one H200.", "r²SCAN relaxations of forms, paths and saddles in the DFT code, 5 runs (127 to 128 atoms): 593 to 1,480 s each on 8 vCPUs (AMD EPYC, Intel Xeon).", "r²SCAN single point, with a search for lower electronic states, in the DFT code (128 atoms): 387 s on 16 vCPUs (AMD EPYC).", "PBEsol single point, with a search for lower electronic states, in the DFT code (128 atoms): 217 s on 16 vCPUs (AMD EPYC).", "RPBE single point, with a search for lower electronic states, in the DFT code (128 atoms): 160 s on 16 vCPUs (AMD EPYC)."]}